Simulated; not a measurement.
{"formula": "NaSbSeS", "space_group": "R3m", "property": "electric field gradients and quadrupole couplings", "method": {"name": "r²SCAN", "program": "dft", "known_error": "In our tests on 74 crystals, 83 quadrupole couplings of various elements lay typically 10% from the measured ones, and within 25% four times in five, though small ones can be far off."}, "notes": ["The gradients are for atoms at rest. Vzz is the tensor's principal value of largest size. A coupling is the size of eQVzz/h, for the isotope's tabulated quadrupole moment Q (Stone, IAEA, INDC(NDS)-0833, 2021).", "Spin–orbit coupling is left out, which can move the gradients at and beside Sb. In our tests it moved some heavy elements' by next to nothing, and Bi's in Bi₂Se₃ by over half.", "The remaining notes are on the crystal's structure and ground state.", "With spin–orbit coupling a gap in r²SCAN is usually too narrow, so it needn't be nearer the real one than the gap without."], "caution": "The crystal's structure or ground state is in some doubt; see the notes after the results.", "structure": {"cell": {"a": 4.042, "c": 20.616}, "sites": [["Na", "3a", 0, 0, 0], ["Sb", "3a", 0, 0, 0.4914], ["Se", "3a", 0, 0, 0.2391], ["S", "3a", 0, 0, 0.7499]], "relaxed_in": "r²SCAN", "starting_structure": "a calculated one from the Alexandria database"}, "values": {"sites": {"Na": {"Vzz_1e21_V_per_m2": -0.173, "asymmetry": 0.0, "isotope": "23Na", "quadrupole_coupling_size_MHz": 0.434, "highest_NQR_line_MHz": 0.217}, "Sb": {"Vzz_1e21_V_per_m2": 0.99, "asymmetry": 0.0, "Vzz_axis": "along c", "isotope": "121Sb", "quadrupole_coupling_size_MHz": 12.9, "highest_NQR_line_MHz": 3.88}, "Se": {"Vzz_1e21_V_per_m2": 1.46, "asymmetry": 0.0}, "S": {"Vzz_1e21_V_per_m2": -0.87, "asymmetry": 0.0, "isotope": "33S", "quadrupole_coupling_size_MHz": 1.47, "highest_NQR_line_MHz": 0.733}}}, "ground_state": {"method": "r²SCAN", "program": "dft", "energy_above_hull_meV_per_atom": 52, "magnetic_order": "none"}, "notes_on_the_results": {"notes": ["By Löwdin's projections, Sb's p orbital along the axis of Vzz holds 0.76 electrons, and the two across it 0.77 each on average. These counts move charge from anions to cations, so they compare only between sites with like neighbours, and to about 0.03 electron. In our tests an imbalance of under 0.2 electron followed the gradient poorly.", "The remaining notes are on the crystal's structure and ground state.", "Without spin–orbit coupling, a narrow gap in r²SCAN of a compound of Sb, Te, Hg or Tl can be too wide as well as too narrow."]}, "run_times": {"this_property": ["r²SCAN single point with electric field gradients (4 atoms, 400 k-points): 13 s on 4 vCPUs (Intel Xeon).", "r²SCAN single point (4 atoms, 400 k-points): 9 s on 4 vCPUs (Intel Xeon).", "Together these used 88 vCPU-seconds."]}}